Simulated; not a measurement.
{"formula": "GaMo4S8", "space_group": "F-43m", "property": "band gap", "method": {"name": "HSE06, without phonons or spin–orbit coupling", "program": "dft", "known_error": "We have no test on such magnets, and in our tests on 44 magnetic insulators of 3d metals HSE06 missed the measured gap by 0.7 eV on average."}, "notes": ["The least direct gap is taken within one spin.", "HSE06's band edges were sought on its k-mesh, at points where the ground state's bands lie at or near their edges, and where its own levels pointed to a narrower gap. So a place that symmetry doesn't fix is usually taken from those bands, and is only rough.", "An atomic sphere holds only a third to three quarters of a 4d or 5d ion's spin.", "Coordinates of k are in the reciprocal axes of the conventional cell.", "The remaining notes are on the crystal's structure and ground state.", "r²SCAN can choose the wrong magnetic order, or give one to a crystal that really has none."], "caution": "Some of these results are doubtful; see the notes after them.", "structure": {"cell": {"a": 9.791}, "sites": [["Ga", "4a", 0, 0, 0], ["Mo", "16e", 0.3984, 0.3984, 0.3984], ["S", "16e", 0.135, 0.135, 0.135], ["S", "16e", 0.6331, 0.6331, 0.6331]], "relaxed_in": "r²SCAN", "starting_structure": "a measured one from the Crystallography Open Database"}, "values": {"band_gap_eV": 1.0, "gap_type": "indirect", "valence_top_at": "X", "conduction_bottom_at": "Γ", "least_direct_gap_eV": 1.1, "least_direct_gap_at": "near k = (0.8, 0.5, 0.2)", "sizes_of_the_largest_moments_within_atomic_spheres_μB": {"Mo": 0.18}}, "ground_state": {"method": "r²SCAN", "program": "dft", "energy_above_hull_meV_per_atom": 0, "band_gap_eV": 0.32, "magnetic_order": "ferromagnetic", "kind_of_order_is_decided_in_this_method": false}, "notes_on_the_results": {"notes": ["Both edges belong to the minority spin.", "HSE06 can hold up moments and open a false gap in a compound of a 4d or 5d metal that is really a metal, as many ruthenates and molybdates are.", "The remaining notes are on the crystal's structure and ground state.", "The magnetic order is undecided, since the lowest states are too close to rank with confidence.", "A distortion to a lower symmetry strains the crystal by up to 1.2% and shifts atoms by up to 0.05 Å, which is averaged out in the structure that is given."]}, "run_times": {"this_property": ["HSE06 single point with band energies (13 atoms, 3×3×3 k-mesh, bands at 4 k-points, spin-polarised): 60 s on 16 vCPUs (AMD EPYC).", "PBEsol+U single point (13 atoms, 16 k-points, spin-polarised): 8 s on 4 vCPUs (AMD EPYC).", "HSE06 single point (13 atoms, 3×3×3 k-mesh, spin-polarised): 33 s on 16 vCPUs (AMD EPYC).", "Together these used 25 vCPU-minutes."]}}